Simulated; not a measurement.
{"formula": "NpIn7", "space_group": "Fm-3m", "property": "plasma frequency and Fermi velocity", "method": {"name": "r²SCAN", "program": "The DFT code and BoltzTraP2 26.3.1", "known_error": "In our tests on 28 metals, its plasma frequencies missed the measured ones by 13% in the median and were mostly too high, most of all in the magnets Fe and FeSn, at 1.7 and 2.6 times the measured."}, "notes": ["BoltzTraP2 interpolated the bands from 8570 irreducible k-points. The sums over the Fermi surface are at 300 K, without spin–orbit coupling. The plasma frequency is Drude's, unscreened. All electrons are taken to have one mean free path λ, which isn't calculated. Correlations that make electrons heavier are left out.", "In reality an actinide's 5f bands are much changed by spin–orbit coupling and by correlation, which are left out, so these figures are only a rough guide wherever those bands reach the Fermi level.", "These are the figures of the magnetic order that is given, and can change much with that order.", "The remaining notes are on the crystal's structure and ground state.", "A partly filled 5f shell has several states in r²SCAN, and a calculation can end in one that is up to 0.1 eV per atom above the lowest, with another gap and another ranking of the magnetic orders. In our tests, r²SCAN's volumes for metals with moments on uranium, plutonium or americium ran from 6% too small to 15% too large.", "The ground state's moments on neptunium are the spins alone, without the orbital moments that spin–orbit coupling brings. The real moments on neptunium, and their order, may be quite different, and in many such metals they vanish.", "DFT can miss strong correlation in the 5f bands of neptunium, so the real states at the Fermi level may be quite different.", "r²SCAN can give a metal moments that are too large, or that the real one lacks, and can choose the wrong order."], "caution": "The crystal's structure or ground state is in some doubt; see the notes after the results.", "structure": {"cell": {"a": 9.4}, "sites": [["Np", "4a", 0, 0, 0], ["In", "4b", 0.5, 0.5, 0.5], ["In", "24d", 0, 0.25, 0.25]], "relaxed_in": "r²SCAN", "starting_structure": "a calculated one from the Alexandria database"}, "values": {"plasma_frequency_eV": 5.02, "rms_fermi_velocity_1e5_m_per_s": 7.01, "resistivity_times_mean_free_path_1e-16_ohm_m2": 15.2}, "ground_state": {"method": "r²SCAN", "program": "dft", "energy_above_hull_meV_per_atom": 22, "magnetic_order": "antiferromagnetic", "kind_of_order_is_decided_in_this_method": false}, "notes_on_the_results": {"notes": ["On their own k-mesh, these sums have 0.51 states per eV and atom at the Fermi level.", "The remaining notes are on the crystal's structure and ground state.", "In its magnetic order, a distortion strains the crystal by up to 0.4%, which is averaged out in the structure that is given.", "Its orders lie further apart than couplings of spins could put them, mostly by their fillings of the 5f orbitals, so the order is in doubt."]}, "run_times": {"this_property": ["r²SCAN single point with band energies, 28 runs (16 atoms, 256 k-points, spin-polarised): from 30 s (bands at 58 k-points) to 8.6 min (bands at 714 k-points) on 16 vCPUs, summing to 2.2 h.", "BoltzTraP2, band interpolation and Boltzmann transport, 6 runs (16 atoms, 16 bands): from 6 s (28 irreducible k-points) to 1.8 min (2,891 irreducible k-points) on 4 vCPUs (AMD EPYC), summing to 2.9 min.", "BoltzTraP2, band interpolation and Boltzmann transport (16 atoms, 16 bands, 8,570 irreducible k-points): 5.7 min on 32 vCPUs (AMD EPYC).", "Together these used 39 vCPU-hours."]}}